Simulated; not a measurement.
{"formula": "Ba4AlSbO8", "space_group": "Cmmm", "property": "Bader charges", "method": {"name": "r²SCAN, with Bader's analysis of the density", "program": "our DFT code", "known_error": "In our tests on over 100 crystals, our DFT code's and VASP's mean charges of an element differed by 0.01 e in the median, and by about 0.3 e at most, in perchlorates, where our DFT code's match a calculation with all the electrons."}, "notes": ["Sites are numbered by element in the order of the structure's list, and are given only where an element's atoms differ by 0.05 e or more.", "A Bader charge is not an oxidation state: in a salt it's usually smaller, and in an alloy it also counts how the atoms share the space.", "Our own script averages the atoms' charges, and gives any maximum of the density on a bond between two like atoms of a non-metal or metalloid to those atoms.", "The values leave out spin–orbit coupling.", "The remaining notes are on the crystal's structure and ground state.", "The gap in r²SCAN is typically 20 to 30% too narrow, by our tests."], "structure": {"cell": {"a": 5.702, "b": 13.236, "c": 5.696}, "sites": [["Ba", "4i", 0, 0.3521, 0], ["Ba", "4j", 0, 0.1441, 0.5], ["Al", "2a", 0, 0, 0], ["Sb", "2c", 0.5, 0, 0.5], ["O", "4i", 0, 0.1434, 0], ["O", "4j", 0, 0.3487, 0.5], ["O", "8o", 0.2512, 0, 0.2513]], "relaxed_in": "r²SCAN", "starting_structure": "a calculated one, made by putting other elements into a structure from the Materials Project or the Crystallography Open Database and relaxing it with the learned potential PET-OMat"}, "values": {"mean_charges_e": {"Ba": 1.54, "Al": 2.58, "Sb": 2.98, "O": -1.47}, "charges_of_unlike_sites_e": {"O1": -1.56, "O2": -1.39, "O3": -1.46}, "mean_basin_volumes_Å3": {"Ba": 23.0, "Al": 3.5, "Sb": 8.8, "O": 13.8}}, "ground_state": {"method": "r²SCAN", "program": "our DFT code", "energy_above_hull_meV_per_atom": 0, "magnetic_order": "none"}, "run_times": {"this_property": ["Our DFT code, r²SCAN single point with Bader charges (14 atoms, 200 k-points): 19 s on 4 vCPUs (AMD EPYC)."]}}